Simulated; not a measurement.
{"formula": "Ba2AgGa3Al4", "space_group": "P-4m2", "property": "relaxed structure and formation energy", "method": {"name": "r²SCAN", "program": "dft", "known_error": "On alloys and other crystals with few anions or none in our tests, it missed measured formation enthalpies by 0.05 eV per atom and volumes by 1.5% on average. Its competing phases and elements may have used any of our builds. Put on one zero, their energies agreed within 0.13 meV per atom in nine of ten, but about one magnetic run in fifty ended in another state."}, "notes": ["A learned potential took the relaxation's first steps, and DFT finished it. No distortion of lower symmetry was looked for, except any that an order of spins or orbitals brings, so the crystal may be unstable against one.", "The hull is built from a list of measured and predicted phases of these elements, in the same method. Most of those were relaxed by a learned potential and then loosely by DFT, which in a few left the potential's cell as it was.", "In our tests the cohesive energies of 22 transition metals missed by 0.4 eV per atom on average, and a compound carries its elements' errors in proportion.", "The states at the Fermi level are averaged over about 0.1 eV.", "A label such as Ga1 counts that element's sites, in the structure's order.", "The formation energy is relative to bcc Ba, fcc Ag, α-Ga and fcc Al.", "Our list of phases has no other structure of this formula, so none was compared."], "structure": {"cell": {"a": 4.531, "c": 11.118}, "sites": [["Ba", "2g", 0, 0.5, 0.2521], ["Ag", "1a", 0, 0, 0], ["Ga", "1b", 0.5, 0.5, 0], ["Ga", "2g", 0, 0.5, 0.6317], ["Al", "1c", 0.5, 0.5, 0.5], ["Al", "1d", 0, 0, 0.5], ["Al", "2g", 0, 0.5, 0.8745]], "relaxed_in": "r²SCAN", "before_relaxation": {"source": "a calculated one from the Alexandria database", "space_group": "P-4m2", "cell": {"a": 4.537, "c": 11.26}, "sites": [["Ba", "2g", 0, 0.5, 0.2533], ["Ag", "1a", 0, 0, 0], ["Ga", "1b", 0.5, 0.5, 0], ["Ga", "2g", 0, 0.5, 0.6324], ["Al", "1c", 0.5, 0.5, 0.5], ["Al", "1d", 0, 0, 0.5], ["Al", "2g", 0, 0.5, 0.8721]]}}, "values": {"formation_energy_eV_per_atom": -0.378, "energy_above_hull_meV_per_atom": 30, "cohesive_energy_eV_per_atom": 3.36, "band_gap_eV": 0.0, "states_at_fermi_level_per_eV_per_atom": 0.35, "unenhanced_sommerfeld_coefficient_mJ_per_K2_per_mol_of_atoms": 0.82, "density_g_per_cm3": 5.09, "volume_Å3_per_atom": 22.83, "magnetic_order": "none", "dimensions_of_bonding": 3, "is_polar": false, "nearest_neighbours_Å": {"Ag–Al": 2.66, "Ga–Al": 2.66, "Ba–Ga": 3.45}, "neighbours": {"Ba": "6 Ga (4 at 3.45 and 2 at 3.60 Å), 8 Al (4 at 3.50 and 4 at 3.57 Å) and 2 Ag at 3.60 Å", "Ag": "4 Al at 2.66 Å, 4 Ga at 3.20 Å and 4 Ba at 3.60 Å [distorted cuboctahedron]", "Ga1": "4 Al at 2.66 Å, 4 Ag at 3.20 Å and 4 Ba at 3.60 Å [distorted cuboctahedron]", "Ga2": "5 Al at 2.70 Å and 4 Ba at 3.45 Å", "Al1 and Al2": "4 Ga at 2.70 Å, 4 Al at 3.20 Å and 4 Ba at 3.57 Å [distorted cuboctahedron]", "Al3": "2 Ag at 2.66 Å, 3 Ga (2 at 2.66 and 1 at 2.70 Å) and 4 Ba at 3.50 Å"}, "lowest_mixture_of_other_formulas": [{"formula": "BaGa2Al2", "space_group": "I4/mmm", "share_of_atoms": 0.7, "formation_energy_eV_per_atom": -0.438, "structure_is_from": "the Materials Project"}, {"formula": "Ba2Ag5Al5", "space_group": "Amm2", "share_of_atoms": 0.24, "formation_energy_eV_per_atom": -0.306, "structure_is_from": "the Materials Project"}, {"formula": "BaGaAl", "space_group": "P4/nmm", "share_of_atoms": 0.06, "formation_energy_eV_per_atom": -0.458, "structure_is_from": "Alexandria"}], "energy_above_that_mixture_meV_per_atom": 30}, "notes_on_the_results": {"notes": ["No moments survive from a start with parallel spins."]}, "run_times": {"relaxation_and_ground_state": ["The learned potential PET-MAD, first guess at the structure, which DFT may not use (10 atoms): 14 s on 4 vCPUs (AMD EPYC).", "r²SCAN single point, 4 runs (10 atoms): from 9 s (144 k-points, light settings) to 19 s (384 k-points) on 4 vCPUs (AMD EPYC), summing to 55 s.", "r²SCAN relaxation, 2 runs (10 atoms): 10 s (192 k-points, 6 steps) and 12 s (384 k-points, 4 steps) on 16 vCPUs (AMD EPYC).", "r²SCAN single point with band energies (10 atoms, 196 k-points, bands at 121 k-points): 13 s on 16 vCPUs (AMD EPYC).", "Together these used 14 vCPU-minutes."]}}